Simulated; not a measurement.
{"material": "Ge/Al₀.₈₁₂₅Ga₀.₁₈₇₅As on Ge(110)", "family": "junctions between semiconductors of different families", "design": {"substrate": "Ge", "face": "110", "first": "Ge", "second": "Al0.8125Ga0.1875As"}, "junction": "Ge/Al₀.₈₁₂₅Ga₀.₁₈₇₅As on Ge(110)", "substrate": "Ge", "face": "110", "method": "VASP. Each layer is strained to the substrate's lattice and relaxed in r²SCAN+rVV10. Its band edges are HSE06's, plus the shift that spin–orbit coupling gives the valence edge in r²SCAN. A superlattice of the two, relaxed in r²SCAN, lines them up. An alloy's conduction edge is the centre of its lowest unfolded valley. Its valence edge comes from the centre of its cell's three top levels, split again by the standard three-band formula, with its parents' calculated splitting under this strain and the cell's own strength of spin–orbit coupling.", "check_against_measurements": {"summary": "Against 14 measured junctions between families, the barrier for holes missed by 0.38 eV on average and by up to 0.75. Ten have germanium or its tin alloy as one side, six of them from one laboratory, and all ten steps came out too large in size. Only two join a III–V to a II–VI, and both came out about 0.2 eV too small. The other two, with silicon and copper chloride, came out 0.6 eV too small, and silicon-rich layers were left out of these rules after that was seen. Ten were measured on (001), where the offset depends on the interface's make-up, and all were calculated on (110). Barriers for electrons missed by 0.34 on average, their changes were no better than predicting none, and the gaps weren't scored.", "properties": {"barrier for holes": {"bar": "missed, with values 0.38 eV off on average against a bar of 0.34, though its error in a change is 0.17 where predicting no change has 0.49", "least_change_taken_as_resolved": "0.65 eV"}}, "failed": {"barrier for electrons": "an error in a change of 0.34 eV, against a bar of 0.17 and 0.33 for predicting no change"}}, "limits": "The atoms are at rest and the interfaces abrupt. Each layer is taken as coherent and uniform, whether or not it could be grown so. This method's gaps are mostly too small, by up to about 0.3 eV in cubic III–V compounds, 0.5 in cubic II–VI ones and 0.9 in ZnO, so it can close a narrow gap that is really open. Real interfaces between families mix and dope each other, which is left out. Against the centre of the top levels in cells of 256 atoms, in r²SCAN without spin–orbit coupling, an alloy's valence edge was mostly within 0.04 eV, but up to 0.12 too low in alloys of very unlike anions, whose highest, partly localised level lay up to 0.18 above it. The small cell also mixes the valleys, so the conduction edge can lie 0.3 eV above the cell's lowest level, and is then uncertain by about 0.1.", "definition": "A barrier is the step in energy that a carrier meets in passing from the first layer into the second, as the mean of the superlattice's two interfaces. For electrons it is the second layer's conduction edge less the first's, and for holes the first layer's valence edge less the second's.", "barriers_eV": {"HSE06": {"electrons": 0.112, "holes": 1.13}, "HSE06 with spin–orbit coupling": {"electrons": 0.112, "holes": 1.131}}, "alignment_as_calculated": "of type I, with both carriers in the first layer, though its smaller barrier is near enough to zero for the method's error to change the type", "first_layer": {"material": "Ge", "cell": "four atoms", "unstrained_a_by_Vegards_law_A": 5.65, "mean_strain_in_plane_percent": 0.0, "strain_along_growth_axis_percent": -0.0, "mean_tensile_stress_in_plane_GPa": -0.1, "mean_bond_lengths_A": {"Ge–Ge": 2.447}, "band_gap_eV": {"HSE06": 0.812, "HSE06 with spin–orbit coupling": 0.716}, "HSE06_valleys_above_conduction_edge_eV": {"L": [-0.0, -0.0, 0.0, 0.0], "Γ": [0.09], "Δ": [0.24, 0.24, 0.24], "X": [0.44, 0.44, 0.44]}, "r2SCAN_splitting_of_top_two_valence_bands_eV": 0.0, "structure_before_relaxing": {"cell_A": [[3.995, 0.0, 0.0], [0.0, 5.65, 0.0], [0.0, 0.0, 3.995]], "symbols": ["Ge", "Ge", "Ge", "Ge"], "positions_A": [[0.0, 0.0, 0.999], [0.0, 1.412, 2.996], [1.998, 2.825, 2.996], [1.998, 4.238, 0.999]]}, "structure_after_relaxing": {"cell_A": [[3.995, 0.0, 0.0], [0.0, 5.65, 0.0], [0.0, 0.0, 3.995]], "symbols": ["Ge", "Ge", "Ge", "Ge"], "positions_A": [[0.0, 0.0, 0.999], [0.0, 1.412, 2.996], [1.998, 2.825, 2.996], [1.998, 4.238, 0.999]]}}, "second_layer": {"material": "Al0.8125Ga0.1875As", "cell": "one special quasirandom structure of 32 atoms", "unstrained_a_by_Vegards_law_A": 5.663, "mean_strain_in_plane_percent": -0.23, "strain_along_growth_axis_percent": 0.16, "mean_tensile_stress_in_plane_GPa": -0.4, "mean_bond_lengths_A": {"Al–As": 2.449, "Ga–As": 2.452}, "band_gap_eV": {"HSE06": 2.054, "HSE06 with spin–orbit coupling": 1.959}, "HSE06_valleys_above_conduction_edge_eV": {"X": [0.02, 0.02, 0.0], "Δ": [0.13, 0.13, 0.12], "Γ": [0.53], "L": [0.62, 0.62, 0.58, 0.58]}, "splitting_of_top_two_valence_bands_from_its_parents_under_this_strain_eV": 0.02, "small_cells_own_highest_level_above_the_valence_edge_eV": -0.001, "structure_before_relaxing": {"cell_A": [[7.99, 0.0, 0.0], [0.0, 11.3, 0.0], [0.0, 0.0, 8.02]], "symbols": ["Al", "As", "Al", "As", "Al", "As", "Al", "As", "Al", "As", "Al", "As", "Al", "As", "Al", "As", "Al", "As", "Al", "As", "Ga", "As", "Ga", "As", "Al", "As", "Al", "As", "Ga", "As", "Al", "As"], "positions_A": [[0.0, 0.0, 1.002], [0.0, 1.412, 3.007], [1.998, 2.825, 3.007], [1.998, 4.238, 1.002], [0.0, 0.0, 5.012], [0.0, 1.412, 7.017], [1.998, 2.825, 7.017], [1.998, 4.238, 5.012], [0.0, 5.65, 1.002], [0.0, 7.062, 3.007], [1.998, 8.475, 3.007], [1.998, 9.888, 1.002], [0.0, 5.65, 5.012], [0.0, 7.062, 7.017], [1.998, 8.475, 7.017], [1.998, 9.888, 5.012], [3.995, 0.0, 1.002], [3.995, 1.412, 3.007], [5.993, 2.825, 3.007], [5.993, 4.238, 1.002], [3.995, 0.0, 5.012], [3.995, 1.412, 7.017], [5.993, 2.825, 7.017], [5.993, 4.238, 5.012], [3.995, 5.65, 1.002], [3.995, 7.062, 3.007], [5.993, 8.475, 3.007], [5.993, 9.888, 1.002], [3.995, 5.65, 5.012], [3.995, 7.062, 7.017], [5.993, 8.475, 7.017], [5.993, 9.888, 5.012]]}, "structure_after_relaxing": {"cell_A": [[7.99, 0.0, 0.0], [0.0, 11.3, 0.0], [0.0, 0.0, 8.021]], "symbols": ["Al", "As", "Al", "As", "Al", "As", "Al", "As", "Al", "As", "Al", "As", "Al", "As", "Al", "As", "Al", "As", "Al", "As", "Ga", "As", "Ga", "As", "Al", "As", "Al", "As", "Ga", "As", "Al", "As"], "positions_A": [[-0.001, 0.002, 1.003], [0.0, 1.413, 3.009], [1.998, 2.826, 3.009], [1.998, 4.235, 1.003], [-0.002, 0.005, 5.013], [0.002, 1.411, 7.018], [1.998, 2.83, 7.018], [1.995, 4.236, 5.013], [0.001, 5.651, 1.001], [-0.001, 7.061, 3.009], [1.998, 8.476, 3.009], [1.998, 9.886, 1.002], [0.001, 5.654, 5.015], [0.0, 7.063, 7.019], [1.999, 8.476, 7.018], [1.995, 9.887, 5.014], [3.997, -0.001, 1.004], [3.995, 1.412, 3.006], [5.992, 2.823, 3.008], [5.992, 4.236, 1.005], [3.996, 0.002, 5.013], [3.992, 1.411, 7.021], [5.991, 2.826, 7.017], [5.996, 4.236, 5.011], [3.995, 5.648, 1.001], [3.996, 7.061, 3.006], [5.992, 8.476, 3.009], [5.992, 9.884, 1.003], [3.995, 5.65, 5.015], [3.995, 7.063, 7.021], [5.992, 8.476, 7.018], [5.995, 9.885, 5.014]]}}, "superlattice_before_relaxing": {"cell_A": [[7.99, 0.0, 0.0], [0.0, 11.3, 0.0], [0.0, 0.0, 32.024]], "symbols": ["Ge", "Ge", "Ge", "Ge", "Ge", "Ge", "Ge", "Ge", "Ge", "Ge", "Ge", "Ge", "Ge", "Ge", "Ge", "Ge", "Ge", "Ge", "Ge", "Ge", "Ge", "Ge", "Ge", "Ge", "Ge", "Ge", "Ge", "Ge", "Ge", "Ge", "Ge", "Ge", "Ge", "Ge", "Ge", "Ge", "Ge", "Ge", "Ge", "Ge", "Ge", "Ge", "Ge", "Ge", "Ge", "Ge", "Ge", "Ge", "Ge", "Ge", "Ge", "Ge", "Ge", "Ge", "Ge", "Ge", "Ge", "Ge", "Ge", "Ge", "Ge", "Ge", "Ge", "Ge", "Al", "As", "Al", "As", "Al", "As", "Al", "As", "Al", "As", "Al", "As", "Al", "As", "Al", "As", "Al", "As", "Al", "As", "Ga", "As", "Ga", "As", "Al", "As", "Al", "As", "Ga", "As", "Al", "As", "Al", "As", "Al", "As", "Al", "As", "Al", "As", "Al", "As", "Al", "As", "Al", "As", "Al", "As", "Al", "As", "Al", "As", "Ga", "As", "Ga", "As", "Al", "As", "Al", "As", "Ga", "As", "Al", "As"], "positions_A": [[7.99, 0.0, 0.999], [7.99, 1.412, 2.996], [1.998, 2.825, 2.996], [1.998, 4.238, 0.999], [7.99, 0.0, 4.994], [7.99, 1.412, 6.992], [1.998, 2.825, 6.992], [1.998, 4.238, 4.994], [7.99, 0.0, 8.989], [7.99, 1.412, 10.987], [1.998, 2.825, 10.987], [1.998, 4.238, 8.989], [7.99, 0.0, 12.984], [7.99, 1.412, 14.982], [1.998, 2.825, 14.982], [1.998, 4.238, 12.984], [7.99, 5.65, 0.999], [7.99, 7.062, 2.996], [1.998, 8.475, 2.996], [1.998, 9.888, 0.999], [7.99, 5.65, 4.994], [7.99, 7.062, 6.992], [1.998, 8.475, 6.992], [1.998, 9.888, 4.994], [7.99, 5.65, 8.989], [7.99, 7.062, 10.987], [1.998, 8.475, 10.987], [1.998, 9.888, 8.989], [7.99, 5.65, 12.984], [7.99, 7.062, 14.982], [1.998, 8.475, 14.982], [1.998, 9.888, 12.984], [3.995, 0.0, 0.999], [3.995, 1.412, 2.996], [5.993, 2.825, 2.996], [5.993, 4.238, 0.999], [3.995, 0.0, 4.994], [3.995, 1.412, 6.992], [5.993, 2.825, 6.992], [5.993, 4.238, 4.994], [3.995, 0.0, 8.989], [3.995, 1.412, 10.987], [5.993, 2.825, 10.987], [5.993, 4.238, 8.989], [3.995, 0.0, 12.984], [3.995, 1.412, 14.982], [5.993, 2.825, 14.982], [5.993, 4.238, 12.984], [3.995, 5.65, 0.999], [3.995, 7.062, 2.996], [5.993, 8.475, 2.996], [5.993, 9.888, 0.999], [3.995, 5.65, 4.994], [3.995, 7.062, 6.992], [5.993, 8.475, 6.992], [5.993, 9.888, 4.994], [3.995, 5.65, 8.989], [3.995, 7.062, 10.987], [5.993, 8.475, 10.987], [5.993, 9.888, 8.989], [3.995, 5.65, 12.984], [3.995, 7.062, 14.982], [5.993, 8.475, 14.982], [5.993, 9.888, 12.984], [7.989, 0.002, 16.984], [0.0, 1.413, 18.989], [1.998, 2.826, 18.989], [1.998, 4.235, 16.984], [7.989, 0.005, 20.993], [0.002, 1.411, 22.999], [1.998, 2.83, 22.998], [1.995, 4.236, 20.993], [0.001, 5.651, 16.982], [7.989, 7.061, 18.989], [1.998, 8.476, 18.989], [1.998, 9.886, 16.982], [0.001, 5.654, 20.996], [0.0, 7.063, 22.999], [1.999, 8.476, 22.999], [1.995, 9.887, 20.995], [3.997, 11.299, 16.984], [3.995, 1.412, 18.986], [5.992, 2.823, 18.989], [5.992, 4.236, 16.985], [3.996, 0.002, 20.994], [3.992, 1.411, 23.002], [5.991, 2.826, 22.998], [5.996, 4.236, 20.992], [3.995, 5.648, 16.982], [3.996, 7.061, 18.986], [5.992, 8.476, 18.99], [5.992, 9.884, 16.983], [3.995, 5.65, 20.995], [3.995, 7.063, 23.002], [5.992, 8.476, 22.999], [5.995, 9.885, 20.994], [7.989, 0.002, 25.006], [0.0, 1.413, 27.011], [1.998, 2.826, 27.011], [1.998, 4.235, 25.005], [7.989, 0.005, 29.015], [0.002, 1.411, 31.02], [1.998, 2.83, 31.02], [1.995, 4.236, 29.015], [0.001, 5.651, 25.003], [7.989, 7.061, 27.011], [1.998, 8.476, 27.011], [1.998, 9.886, 25.004], [0.001, 5.654, 29.017], [0.0, 7.063, 31.021], [1.999, 8.476, 31.02], [1.995, 9.887, 29.016], [3.997, 11.299, 25.006], [3.995, 1.412, 27.008], [5.992, 2.823, 27.01], [5.992, 4.236, 25.007], [3.996, 0.002, 29.015], [3.992, 1.411, 31.023], [5.991, 2.826, 31.019], [5.996, 4.236, 29.013], [3.995, 5.648, 25.003], [3.996, 7.061, 27.008], [5.992, 8.476, 27.011], [5.992, 9.884, 25.005], [3.995, 5.65, 29.017], [3.995, 7.063, 31.023], [5.992, 8.476, 31.02], [5.995, 9.885, 29.016]]}, "superlattice_after_relaxing": {"cell_A": [[7.99, 0.0, 0.0], [0.0, 11.3, 0.0], [0.0, 0.0, 32.024]], "symbols": ["Ge", "Ge", "Ge", "Ge", "Ge", "Ge", "Ge", "Ge", "Ge", "Ge", "Ge", "Ge", "Ge", "Ge", "Ge", "Ge", "Ge", "Ge", "Ge", "Ge", "Ge", "Ge", "Ge", "Ge", "Ge", "Ge", "Ge", "Ge", "Ge", "Ge", "Ge", "Ge", "Ge", "Ge", "Ge", "Ge", "Ge", "Ge", "Ge", "Ge", "Ge", "Ge", "Ge", "Ge", "Ge", "Ge", "Ge", "Ge", "Ge", "Ge", "Ge", "Ge", "Ge", "Ge", "Ge", "Ge", "Ge", "Ge", "Ge", "Ge", "Ge", "Ge", "Ge", "Ge", "Al", "As", "Al", "As", "Al", "As", "Al", "As", "Al", "As", "Al", "As", "Al", "As", "Al", "As", "Al", "As", "Al", "As", "Ga", "As", "Ga", "As", "Al", "As", "Al", "As", "Ga", "As", "Al", "As", "Al", "As", "Al", "As", "Al", "As", "Al", "As", "Al", "As", "Al", "As", "Al", "As", "Al", "As", "Al", "As", "Al", "As", "Ga", "As", "Ga", "As", "Al", "As", "Al", "As", "Ga", "As", "Al", "As"], "positions_A": [[7.99, 0.023, 1.037], [7.993, 1.509, 2.985], [1.998, 2.926, 3.0], [2.0, 4.259, 0.955], [7.991, 0.086, 4.982], [7.991, 1.496, 6.984], [1.998, 2.911, 7.0], [1.998, 4.323, 5.003], [7.991, 0.086, 8.983], [7.99, 1.498, 10.98], [1.998, 2.911, 11.0], [1.998, 4.322, 8.999], [7.99, 0.1, 12.981], [7.99, 1.436, 15.024], [1.997, 2.845, 14.938], [1.997, 4.337, 12.995], [7.995, 5.672, 1.037], [7.99, 7.162, 2.986], [1.998, 8.576, 2.996], [2.0, 9.914, 0.953], [7.991, 5.737, 4.982], [7.99, 7.147, 6.984], [1.998, 8.56, 6.999], [1.998, 9.971, 5.001], [7.99, 5.735, 8.983], [7.99, 7.148, 10.98], [1.998, 8.561, 11.0], [1.998, 9.972, 8.999], [7.99, 5.75, 12.981], [7.99, 7.086, 15.024], [1.997, 8.495, 14.938], [1.997, 9.987, 12.995], [3.997, 0.024, 1.035], [3.994, 1.51, 2.985], [5.993, 2.919, 3.002], [5.992, 4.268, 0.967], [3.995, 0.085, 4.982], [3.995, 1.496, 6.983], [5.993, 2.91, 6.998], [5.993, 4.323, 5.001], [3.995, 0.086, 8.983], [3.995, 1.498, 10.98], [5.993, 2.911, 11.0], [5.993, 4.322, 8.998], [3.995, 0.1, 12.982], [3.995, 1.438, 15.025], [5.993, 2.846, 14.939], [5.993, 4.337, 12.995], [3.991, 5.674, 1.035], [3.997, 7.162, 2.985], [5.993, 8.577, 2.998], [5.992, 9.913, 0.955], [3.996, 5.737, 4.982], [3.996, 7.147, 6.984], [5.993, 8.561, 7.0], [5.993, 9.973, 5.002], [3.995, 5.735, 8.983], [3.995, 7.148, 10.98], [5.993, 8.561, 11.0], [5.993, 9.972, 8.999], [3.995, 5.75, 12.982], [3.995, 7.088, 15.025], [5.993, 8.495, 14.938], [5.993, 9.987, 12.995], [7.99, -0.042, 16.991], [-0.0, 1.329, 19.02], [1.998, 2.735, 18.999], [1.997, 4.18, 17.01], [7.988, -0.076, 21.014], [0.003, 1.334, 23.01], [1.998, 2.751, 22.994], [1.994, 4.157, 20.992], [-0.0, 5.608, 16.991], [7.989, 6.979, 19.021], [1.998, 8.385, 18.999], [1.997, 9.83, 17.011], [0.001, 5.575, 21.016], [0.0, 6.986, 23.01], [1.998, 8.398, 22.994], [1.994, 9.808, 20.994], [3.995, 11.255, 16.989], [3.994, 1.327, 19.016], [5.991, 2.733, 18.999], [5.992, 4.181, 17.011], [3.996, -0.078, 21.014], [3.992, 1.334, 23.013], [5.991, 2.748, 22.993], [5.996, 4.159, 20.991], [3.995, 5.606, 16.99], [3.995, 6.977, 19.016], [5.991, 8.385, 18.998], [5.992, 9.83, 17.01], [3.996, 5.57, 21.015], [3.995, 6.986, 23.013], [5.992, 8.397, 22.994], [5.996, 9.807, 20.993], [7.989, -0.078, 25.009], [-0.0, 1.333, 27.011], [1.998, 2.743, 26.99], [1.998, 4.158, 24.993], [7.987, -0.085, 29.008], [-0.004, 1.361, 30.994], [1.997, 2.783, 31.012], [1.994, 4.149, 28.983], [0.0, 5.571, 25.006], [7.99, 6.982, 27.01], [1.998, 8.395, 26.99], [1.998, 9.809, 24.992], [-0.001, 5.56, 29.005], [0.001, 7.008, 30.99], [1.998, 8.435, 31.011], [1.993, 9.803, 28.983], [3.997, 11.218, 25.008], [3.995, 1.333, 27.006], [5.991, 2.742, 26.994], [5.992, 4.158, 24.998], [3.997, -0.087, 29.008], [4.0, 1.363, 30.993], [5.992, 2.803, 31.044], [5.997, 4.147, 28.988], [3.995, 5.568, 25.005], [3.995, 6.982, 27.004], [5.992, 8.393, 26.989], [5.993, 9.807, 24.993], [3.998, 5.555, 29.004], [3.995, 7.008, 30.989], [5.992, 8.434, 31.013], [5.996, 9.799, 28.983]]}, "run_times": ["r²SCAN+rVV10 relaxation of a strained layer in VASP, 2 runs (4 to 32 atoms): 65 to 549 s each on 16 vCPUs (AMD EPYC, Intel Xeon).", "r²SCAN and HSE06 levels of a strained layer in VASP, 2 runs (4 to 32 atoms): 246 to 545 s each on 16 vCPUs (Intel Xeon).", "r²SCAN levels of a strained layer, without and with spin–orbit coupling, in VASP, 2 runs (4 to 32 atoms): 62 to 432 s each on 16 vCPUs (AMD EPYC, Intel Xeon).", "r²SCAN relaxation of the superlattice in VASP (128 atoms): 1,453 s on 60 vCPUs (AMD EPYC)."]}